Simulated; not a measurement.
{"formula": "KBSe2", "space_group": "R-3c", "property": "electric field gradients and quadrupole couplings", "method": {"name": "r²SCAN+rVV10", "program": "dft", "known_error": "In our tests on 74 crystals, 83 quadrupole couplings of various elements lay typically 10% from the measured ones, and within 25% four times in five, though small ones can be far off."}, "notes": ["The gradients are for atoms at rest. Vzz is the tensor's principal value of largest size. A coupling is the size of eQVzz/h, for the isotope's tabulated quadrupole moment Q (Stone, IAEA, INDC(NDS)-0833, 2021). A site's number counts its element's sites in the structure's order.", "The remaining notes are on the crystal's structure and ground state.", "The gap in r²SCAN+rVV10 is typically 20 to 30% too narrow, by our tests."], "caution": "Some of these results are doubtful; see the notes after them.", "values": {"sites": {"K": {"Vzz_1e21_V_per_m2": -0.44, "asymmetry": 0.72, "isotope": "39K", "quadrupole_coupling_size_MHz": 0.636, "highest_NQR_line_MHz": 0.344}, "B": {"Vzz_1e21_V_per_m2": 2.2, "asymmetry": 0.36, "Vzz_axis": "along c", "isotope": "11B", "quadrupole_coupling_size_MHz": 2.16, "highest_NQR_line_MHz": 1.1}, "Se1": {"Vzz_1e21_V_per_m2": 22.4, "asymmetry": 0.9}, "Se2": {"Vzz_1e21_V_per_m2": 21.1, "asymmetry": 0.58}}}, "structure": {"cell": {"a": 16.37, "c": 8.509}, "sites": [["K", "18e", 0.4538, 0, 0.25], ["B", "18e", 0.1169, 0, 0.25], ["Se", "18e", 0.2335, 0, 0.25], ["Se", "18e", 0.8774, 0, 0.25]], "relaxed_in": "r²SCAN+rVV10", "starting_structure": "a calculated one from the Open Quantum Materials Database"}, "ground_state": {"method": "r²SCAN+rVV10", "program": "dft", "energy_above_hull_meV_per_atom": 1, "magnetic_order": "none"}, "notes_on_the_results": {"notes": ["By Löwdin's projections, B's p orbital along the axis of Vzz holds 0.64 electrons, and the two across it 0.84 each on average. These counts move charge from anions to cations, so they compare only between sites with like neighbours, and to about 0.03 electron. In our tests such counts followed large changes of a gradient, but not always those of about 10%.", "Where the asymmetry is near 1, Vzz's sign and axis say little."]}, "run_times": {"this_property": ["r²SCAN+rVV10 single point with electric field gradients (24 atoms, 80 k-points): 12 s on 16 vCPUs (AMD EPYC).", "r²SCAN+rVV10 single point (24 atoms, 80 k-points): 21 s on 16 vCPUs (Intel Xeon).", "Together these used 8.8 vCPU-minutes."]}}